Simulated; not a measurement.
{"material": "amorphous SiO₂/largely crystalline HfO₂ with an oxide layer of 50% Ba and 50% Nd", "family": "dipole layers between amorphous silica and largely crystalline hafnia", "design": {"dopant": "Ba", "codopant": "Nd", "share": 50}, "added_cations_1e14_per_cm2": {"Ba": 3.63, "Nd": 3.63}, "method": "Learned potentials made this structure. NEP89 quenched the two films, and PET-MAD relaxed them, and then, with every mass set to 25 u, melted the middle of the stack at 5000 K, held it at 3200 K for 4.5 ps, cooled it to 1400 K in 9 ps and then to 100 K, and relaxed it. r²SCAN in our DFT code at 500 eV (PAW, Γ point, dipole correction) then relaxed it for up to 12 steps, towards 0.12 eV/Å. Atoms tagged 0 stayed where the potentials put them, and those tagged 2 moved as one body. The undoped stacks' and crystalline oxides' values were calculated beforehand in our DFT code, with the same PAW files. A threshold shift is the vacuum step of a blank, which is the same stack with a layer of HfO₂, less this stack's. The learned potential is poor for open 4f shells, so it melted La in place of Nd, and only the DFT relaxation tells the two apart. There Nd is trivalent, with its 4f electrons held in the core, so their levels are left out of the gap.", "check_against_measurements": "This method missed its check: for six elements, differences between mean shifts were 0.32 V off, where 0.25 was allowed and predicting no change gives 0.44. That supports a large change's direction, and not its size. The other quantities are unchecked. No measured shift was compared for Ba. No measured shift was compared for Nd.", "limits": "There is no silicon channel, gate metal or fixed charge, and the layer was put at the interface by hand. The potentials have no explicit long-range electrostatics. PET-MAD's energies favour large dipoles more than r²SCAN's do, so it probably exaggerates differences between layers. The slab's free faces can set its gap. The melt's height is fixed by an assumed volume for each oxide, which the added thickness mostly repeats.", "note": "This is one small glass. Its step scatters from glass to glass by 0.6 to 1.2 V, depending on the layer, so only the mean of many is a prediction. A state's shares are as our DFT code divides it among the atoms, and another division would give other shares.", "caution": "Some of these results are doubtful; see the notes after them.", "zero_of_the_shifts": "The blank only adds HfO₂ to HfO₂, which should shift nothing, yet its vacuum step lies 0.26 ± 0.05 V from that of the stack with no layer, for an unknown cause. So the zero of these shifts is unsure by about that much, and those from the blank were mostly more negative than the measured ones.", "threshold_shift_of_all_cells_V": {"mean": -1.04, "standard_error": 0.076, "cells": 128, "mean_from_the_stack_with_no_layer": -0.775}, "r2SCAN": {"vacuum_step_hafnia_less_silica_eV": -1.535, "slab_gap_eV": 3.924, "highest_filled_state_shares": {"O": 0.91, "Si": 0.05, "Hf": 0.0, "Nd": 0.0, "Ba": 0.05}, "lowest_empty_state_shares": {"O": 0.39, "Si": 0.01, "Hf": 0.56, "Nd": 0.03, "Ba": 0.01}, "threshold_shift_V": 0.57, "largest_force_left_eV_per_angstrom": 0.072, "dopants": {"Ba": {"effective_coordination_number": 4.95, "oxygen_bond_angstrom": 2.641, "share_of_its_oxygens_on_Si": 0.81, "share_of_its_oxygens_on_Hf": 0.31}, "Nd": {"effective_coordination_number": 5.34, "oxygen_bond_angstrom": 2.377, "share_of_its_oxygens_on_Si": 0.32, "share_of_its_oxygens_on_Hf": 0.74}}, "Si_O_Si_bridges": 41, "oxygens_on_one_Si": 14, "O_O_bonds": 0}, "HSE06_on_that_structure": {"vacuum_step_hafnia_less_silica_eV": -1.646, "slab_gap_eV": 5.018}, "structure_from_the_learned_potentials": {"cell_angstrom": [10.5, 10.5, 30.0], "elements": "O Si Si Si O O O Si O O O O O O O Si O O Si Si O O Si O O Si O O Si O Si O Si O Si O O O Si O O O O O Si Si O O O Si O O O O Si O O Si O O O O O Si O Si O Si Si Si O O O O Hf O O O Hf Hf O Hf O Hf Hf O O Hf O O O O Hf O O O O Hf Hf O O O Hf O O Hf O O O O Hf O Hf Hf O O Hf Hf Hf O O O O O O O O O Hf O O Hf Hf Hf Hf O O O O Hf O O O O O Nd O Ba O Nd O O O O Ba Nd O Ba Ba Nd O O", "tags": "000101011001010100111011011100010111100000010000100101010111101011000101121212111112222212121112122222221121222112121211212212111121221211222111111111111111111111", "positions_angstrom": [[7.743, 0.365, 5.824], [9.655, 6.299, 8.443], [7.18, 1.645, 6.699], [8.464, 6.97, 11.31], [1.966, 5.513, 6.026], [2.818, 3.876, 10.003], [10.245, 7.582, 7.658], [1.905, 9.289, 10.59], [0.542, 10.23, 10.854], [6.762, 8.245, 5.63], [7.498, 1.3, 8.277], [1.592, 2.009, 11.304], [8.402, 5.485, 7.792], [4.422, 9.022, 14.521], [0.429, 5.288, 8.365], [7.318, 4.487, 12.576], [3.124, 0.401, 7.051], [3.268, 7.054, 7.789], [0.438, 7.752, 12.61], [2.792, 3.106, 11.415], [6.904, 7.338, 11.062], [9.973, 4.476, 6.073], [5.529, 6.514, 11.34], [4.669, 7.249, 12.497], [5.882, 6.712, 7.617], [0.901, 4.649, 13.301], [9.352, 7.975, 12.2], [7.168, 10.148, 10.366], [1.796, 0.036, 7.921], [5.55, 1.588, 6.5], [4.544, 6.226, 8.375], [9.661, 2.036, 10.613], [3.195, 3.532, 8.467], [9.225, 6.696, 9.928], [9.639, 1.608, 17.797], [7.132, 4.388, 14.174], [2.29, 4.23, 12.516], [1.057, 1.199, 8.815], [6.973, 10.341, 8.826], [4.412, 6.795, 5.49], [4.245, 4.676, 7.993], [9.366, 8.758, 5.638], [4.045, 2.17, 8.576], [5.91, 4.987, 11.875], [7.913, 9.271, 6.219], [8.308, 4.665, 6.395], [7.144, 5.593, 5.592], [2.264, 9.379, 8.966], [4.039, 2.38, 12.087], [2.872, 6.86, 6.211], [5.365, 10.351, 8.468], [4.685, 6.434, 9.976], [7.734, 9.245, 7.868], [3.055, 9.907, 11.494], [6.051, 6.814, 6.005], [7.771, 2.993, 12.109], [7.751, 3.126, 6.369], [9.34, 2.457, 12.16], [3.167, 4.278, 16.671], [0.723, 8.735, 13.861], [1.369, 7.899, 11.259], [1.903, 3.441, 7.455], [8.407, 5.61, 12.214], [0.908, 4.65, 6.932], [10.235, 3.733, 12.66], [5.047, 7.582, 14.1], [0.64, 10.018, 6.95], [0.274, 8.526, 6.458], [4.538, 0.976, 7.618], [0.53, 1.253, 10.32], [1.712, 7.989, 5.82], [9.552, 1.308, 13.239], [9.002, 1.08, 19.242], [2.175, 5.796, 22.688], [10.235, 2.455, 20.374], [10.148, 2.301, 22.482], [0.741, 5.895, 18.57], [2.176, 9.297, 22.691], [7.334, 4.063, 18.408], [4.863, 5.972, 20.454], [6.091, 5.748, 18.875], [1.337, 5.497, 16.629], [3.385, 2.5, 19.155], [3.641, 9.295, 24.089], [6.306, 0.552, 22.987], [7.421, 2.304, 22.689], [4.893, 5.802, 22.504], [6.306, 7.55, 22.987], [3.065, 0.889, 17.16], [4.936, 0.549, 24.461], [3.559, 5.909, 18.883], [7.751, 4.052, 24.505], [2.288, 0.591, 19.014], [6.22, 9.231, 18.784], [8.727, 7.168, 19.946], [7.418, 9.302, 22.692], [5.287, 1.524, 15.899], [3.641, 2.295, 24.089], [8.898, 2.301, 24.069], [10.19, 7.551, 24.436], [7.75, 0.553, 24.504], [10.146, 5.8, 22.482], [3.64, 5.796, 24.086], [4.893, 9.301, 22.506], [0.846, 7.434, 20.726], [4.962, 2.125, 20.41], [2.493, 7.545, 24.505], [0.986, 9.316, 18.629], [2.493, 4.046, 24.504], [4.936, 7.547, 24.462], [1.061, 0.546, 22.97], [0.594, 2.119, 18.448], [2.246, 7.55, 19.135], [1.061, 4.045, 22.967], [6.126, 0.522, 20.898], [2.493, 0.545, 24.51], [10.126, 5.755, 20.256], [8.898, 5.8, 24.069], [4.317, 2.638, 17.302], [0.815, 4.07, 20.848], [10.191, 4.047, 24.438], [8.139, 5.648, 17.52], [10.188, 0.55, 24.437], [4.936, 4.049, 24.463], [5.7, 4.044, 20.85], [4.894, 2.302, 22.506], [0.825, 0.716, 20.746], [3.509, 9.218, 18.679], [4.901, 9.302, 20.345], [3.578, 7.647, 20.67], [2.176, 2.294, 22.691], [4.594, 5.902, 17.067], [1.06, 7.547, 22.967], [8.897, 9.3, 24.069], [7.279, 7.502, 18.48], [7.42, 5.801, 22.69], [8.659, 2.844, 17.32], [5.94, 2.437, 18.628], [7.751, 7.55, 24.504], [6.306, 4.051, 22.988], [10.146, 9.3, 22.482], [1.164, 4.37, 14.864], [3.627, 0.447, 20.512], [8.849, 4.024, 19.882], [4.45, 6.332, 14.992], [8.044, 6.351, 15.36], [9.807, 0.599, 16.568], [7.827, 1.868, 15.088], [8.661, 8.404, 17.351], [9.641, 9.369, 20.135], [0.597, 6.198, 13.039], [2.458, 7.122, 16.92], [6.119, 7.543, 20.828], [5.738, 4.244, 16.801], [4.422, 3.931, 14.141], [4.858, 9.745, 16.708], [5.914, 7.42, 16.872], [1.678, 0.515, 13.502], [5.412, 10.438, 11.946], [0.178, 8.814, 16.361], [10.372, 6.583, 15.861], [6.663, 7.65, 14.136]]}, "structure_after_r2SCAN": {"cell_angstrom": [10.5, 10.5, 30.0], "elements": "O Si Si Si O O O Si O O O O O O O Si O O Si Si O O Si O O Si O O Si O Si O Si O Si O O O Si O O O O O Si Si O O O Si O O O O Si O O Si O O O O O Si O Si O Si Si Si O O O O Hf O O O Hf Hf O Hf O Hf Hf O O Hf O O O O Hf O O O O Hf Hf O O O Hf O O Hf O O O O Hf O Hf Hf O O Hf Hf Hf O O O O O O O O O Hf O O Hf Hf Hf Hf O O O O Hf O O O O O Nd O Ba O Nd O O O O Ba Nd O Ba Ba Nd O O", "tags": "000101011001010100111011011100010111100000010000100101010111101011000101121212111112222212121112122222221121222112121211212212111121221211222111111111111111111111", "positions_angstrom": [[7.743, 0.365, 5.824], [9.655, 6.299, 8.443], [7.18, 1.645, 6.699], [8.46, 7.016, 11.295], [1.966, 5.513, 6.026], [2.79, 3.874, 9.996], [10.245, 7.582, 7.658], [1.868, 9.307, 10.582], [0.484, 10.216, 10.82], [6.762, 8.245, 5.63], [7.498, 1.3, 8.277], [1.514, 2.013, 11.295], [8.402, 5.485, 7.792], [4.381, 9.048, 14.475], [0.429, 5.288, 8.365], [7.297, 4.517, 12.53], [3.124, 0.401, 7.051], [3.268, 7.054, 7.789], [0.449, 7.767, 12.593], [2.732, 3.09, 11.398], [6.909, 7.366, 11.003], [9.973, 4.476, 6.073], [5.523, 6.574, 11.312], [4.649, 7.365, 12.412], [5.882, 6.712, 7.617], [0.822, 4.633, 13.221], [9.352, 8.002, 12.209], [7.181, 10.149, 10.363], [1.796, 0.036, 7.921], [5.55, 1.588, 6.5], [4.544, 6.226, 8.375], [9.598, 2.026, 10.498], [3.195, 3.532, 8.467], [9.244, 6.682, 9.94], [9.568, 1.565, 17.657], [7.164, 4.354, 14.123], [2.252, 4.201, 12.526], [1.057, 1.199, 8.815], [6.973, 10.341, 8.826], [4.412, 6.795, 5.49], [4.245, 4.676, 7.993], [9.366, 8.758, 5.638], [4.045, 2.17, 8.576], [5.888, 5.05, 11.866], [7.913, 9.271, 6.219], [8.308, 4.665, 6.395], [7.144, 5.593, 5.592], [2.264, 9.379, 8.966], [3.976, 2.342, 12.054], [2.872, 6.86, 6.211], [5.365, 10.351, 8.468], [4.671, 6.454, 9.961], [7.734, 9.245, 7.868], [2.978, 9.957, 11.507], [6.051, 6.814, 6.005], [7.727, 3.064, 11.952], [7.751, 3.126, 6.369], [9.291, 2.514, 12.022], [3.048, 4.252, 16.48], [0.739, 8.76, 13.839], [1.363, 7.901, 11.24], [1.903, 3.441, 7.455], [8.368, 5.694, 12.265], [0.908, 4.65, 6.932], [10.181, 3.82, 12.42], [5.007, 7.607, 14.04], [0.64, 10.018, 6.95], [0.274, 8.526, 6.458], [4.538, 0.976, 7.618], [0.478, 1.24, 10.295], [1.712, 7.989, 5.82], [9.52, 1.404, 13.134], [8.965, 1.014, 19.105], [2.104, 5.836, 22.528], [10.149, 2.506, 20.205], [10.077, 2.341, 22.321], [0.688, 5.871, 18.444], [2.105, 9.337, 22.53], [7.241, 4.096, 18.146], [4.886, 6.004, 20.287], [6.14, 5.824, 18.722], [1.262, 5.442, 16.52], [3.293, 2.489, 19.007], [3.571, 9.335, 23.928], [6.235, 0.592, 22.826], [7.35, 2.344, 22.528], [4.822, 5.842, 22.344], [6.235, 7.59, 22.826], [2.968, 0.876, 17.007], [4.866, 0.589, 24.3], [3.533, 5.87, 18.78], [7.681, 4.093, 24.345], [2.23, 0.582, 18.88], [6.255, 9.256, 18.602], [8.736, 7.28, 19.528], [7.348, 9.342, 22.531], [5.193, 1.534, 15.744], [3.57, 2.335, 23.928], [8.827, 2.341, 23.909], [10.12, 7.591, 24.275], [7.679, 0.594, 24.344], [10.076, 5.84, 22.321], [3.569, 5.836, 23.926], [4.822, 9.341, 22.345], [0.778, 7.467, 20.575], [4.899, 2.151, 20.246], [2.422, 7.585, 24.344], [0.901, 9.286, 18.46], [2.423, 4.086, 24.344], [4.866, 7.587, 24.301], [0.991, 0.586, 22.809], [0.504, 2.142, 18.291], [2.225, 7.54, 18.996], [0.99, 4.086, 22.806], [6.073, 0.56, 20.736], [2.422, 0.585, 24.349], [10.036, 5.802, 20.078], [8.827, 5.84, 23.908], [4.218, 2.644, 17.16], [0.722, 4.106, 20.685], [10.121, 4.087, 24.277], [7.984, 5.61, 17.099], [10.118, 0.59, 24.276], [4.866, 4.089, 24.302], [5.655, 4.072, 20.694], [4.823, 2.342, 22.345], [0.776, 0.751, 20.592], [3.462, 9.226, 18.525], [4.906, 9.318, 20.166], [3.555, 7.667, 20.502], [2.105, 2.334, 22.53], [4.464, 5.937, 16.906], [0.99, 7.587, 22.806], [8.826, 9.34, 23.908], [7.255, 7.536, 18.057], [7.349, 5.841, 22.529], [8.56, 2.77, 17.174], [5.86, 2.457, 18.473], [7.68, 7.59, 24.343], [6.235, 4.091, 22.827], [10.076, 9.34, 22.321], [0.894, 4.278, 14.786], [3.593, 0.445, 20.348], [8.782, 4.093, 19.659], [4.352, 6.322, 14.829], [8.226, 6.388, 14.995], [9.763, 0.541, 16.441], [7.78, 1.752, 14.951], [8.455, 8.305, 16.665], [9.658, 9.392, 20.031], [0.588, 6.209, 13.013], [2.431, 7.057, 16.822], [6.081, 7.6, 20.726], [5.582, 4.245, 16.698], [4.47, 3.901, 14.05], [4.78, 9.801, 16.601], [5.623, 7.53, 16.775], [1.678, 0.584, 13.515], [5.35, 10.417, 11.883], [0.13, 8.799, 16.217], [10.418, 6.61, 15.719], [6.617, 7.648, 14.067]]}, "notes_on_the_results": {"known_limit": "Where our DFT code holds a lanthanide's 4f shell in the core, it uses pslibrary's PAW files with an added f projector. That projector was set by agreement with VASP, so a repeat in VASP isn't wholly independent. "}, "run_times": ["melt and quench of 2 cells with the learned potential PET-MAD, 64 runs (162 atoms): 2,136 to 4,537 s each on 4 vCPUs (AMD EPYC, Intel Xeon).", "r²SCAN relaxation in our DFT code, 128 runs (162 atoms): 134 to 1,223 s each on 16 vCPUs (AMD EPYC, Intel Xeon).", "HSE06 single point in our DFT code, 4 runs (162 atoms): 414 to 756 s each on 16 vCPUs (AMD EPYC, Intel Xeon)."]}